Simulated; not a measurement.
{"formula": "Ba2YF7", "space_group": "P2_1/c", "property": "band gap", "method": {"name": "HSE06, without phonons or spin–orbit coupling, but for the values that name the coupling", "program": "dft"}, "caution": "The crystal's structure or ground state is in some doubt; see the notes after the results.", "structure": {"cell": {"a": 5.78, "b": 13.051, "c": 8.791, "beta": 90.62}, "sites": [["Ba", "4e", 0.24, 0.0632, 0.3263], ["Ba", "4e", 0.2385, 0.7215, 0.4419], ["Y", "4e", 0.2777, 0.124, 0.7905], ["F", "4e", 0.0185, 0.1041, 0.5965], ["F", "4e", 0.0179, 0.2475, 0.3099], ["F", "4e", 0.2057, 0.5414, 0.2869], ["F", "4e", 0.2131, 0.1415, 0.0358], ["F", "4e", 0.3755, 0.5737, 0.6271], ["F", "4e", 0.491, 0.1049, 0.5807], ["F", "4e", 0.4916, 0.2334, 0.3032]], "relaxed_in": "r²SCAN", "starting_structure": "a calculated one from the Materials Project"}, "values": {"band_gap_eV": 9.21, "gap_type": "direct", "valence_top_at": "Γ", "conduction_bottom_at": "Γ", "least_direct_gap_eV": 9.21, "band_gap_with_spin_orbit_eV": 9.2}, "ground_state": {"method": "r²SCAN", "program": "dft", "energy_above_hull_meV_per_atom": 18, "band_gap_eV": 7.86, "magnetic_order": "none"}, "notes_on_the_results": {"notes": ["The gap with spin–orbit coupling is HSE06's, less the 0.01 eV that the coupling takes from the gap in r²SCAN on this structure.", "The remaining notes are on the crystal's structure and ground state.", "Learned potentials relaxed some other structures of this formula and put them higher, and DFT didn't calculate them, so one may still be lower."], "on_the_method": {"known_error": "In our tests on 19 halides to which it gave over 6 eV, HSE06 was 2 eV narrower than the measured gap on average."}}, "run_times": {"this_property": ["HSE06 single point with band energies (40 atoms, 12 k-points, bands at 6 k-points): 29 s on 32 vCPUs (AMD EPYC).", "r²SCAN+SOC single point with band energies (40 atoms, 16 k-points, with a search for the band edges over many further k-points): 41 s on 16 vCPUs (AMD EPYC).", "Together these used 26 vCPU-minutes.", "Of these, the runs added for a study of the band edges with spin–orbit coupling (methods run: r²SCAN+SOC) used 11 vCPU-minutes.", "A calculation may also rest on runs that weren't added for it."]}}